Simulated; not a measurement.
{"film": "amorphous InGaZnO₄", "defect": "one added H", "method": "Plane-wave PAW DFT in VASP 6.6.1, with the potentials In_d, Ga_d_GW, Zn, O and H, at 450 eV, in a periodic amorphous cell of about 72 metal atoms, made self-consistent at the one k-point (¼, ¼, ¼). Each run begins with a rough one in PBEsol, which in a charged cell gives a BRMIX warning, as it starts from neutral atoms. Every run is a single point at a structure that r²SCAN relaxed in our DFT code, in a cell that a learned potential had quenched. A defect's structure is a minimum from a search about one site. It needn't be the lowest there, nor its charge the stable one. The cell has one defect for about 100 O, and a uniform background cancels any charge. Its O are matched to the perfect film's by the least movement, which also names any vacant site, and a distance from the defect is from the nearest of that site and its H. r²SCAN and LAK are meta-GGAs, and HSE06 is a screened hybrid. A shift is a core electron's binding energy, as XPS sees it, less its element's mean in the perfect cell. An initial-state shift has no hole, and is that of the depth of r²SCAN's 1s level, for the metals too. A shift with the hole comes from the cost in total energy of taking an electron from one atom's O 1s, In 3d, Ga 2p or Zn 2p shell and out of the cell, while the valence electrons relax, without spin, and the atoms and the other core electrons are held. That cost less the 1s level's depth is set against its mean over eight O, or two atoms of that metal, drawn at random from the perfect cell, and the difference is added to the initial-state shift. A defect's cell is aligned with the perfect one on the levels of the half of the atoms that lie furthest from the defect. The atoms described are any hydroxyl's O, the nearest metal to any H on metal and, where electrons are trapped, the nearby metal or pair of metals whose spheres gain most s electrons in r²SCAN. Beside an H, those must also match the metals that hold the electrons in our DFT code. If that leaves no O or no metal, the most changed one is added, which is that within 4 Å whose 1s level the defect moves most, up or down. In, Ga and Zn count as bonded to O within 2.65, 2.35 and 2.5 Å, and to H within 2.45, 2.2 and 2.25, and H to O within 1.3.", "film's_making": "The film is modelled by 8 cubic, periodic and stoichiometric cells of 168 atoms, with no surface and no hydrogen of their own. A learned potential cooled each from a melt, at 10 K/ps from 1,900 to 700 K, at no pressure. r²SCAN relaxed the cells to zero pressure, though a cube keeps a shear stress of about 1 GPa, and aged them: it put a vacancy (neutral, and +2) or a proton at each O, or a hydride beside each metal atom, relaxed, undid that and relaxed again, and kept any form that was over 0.04 eV lower with no O–O or metal–metal bond. A wider search can still find lower ones. A sputtered or ALD film isn't made so, and its structure may differ.", "known_errors": "An initial-state shift can have the wrong sign beside a defect: in our first 450 or so defects, r²SCAN's hole added 0.4 to 1.0 eV at a hydroxyl, and took 0.3 to 1.0 eV from a metal with trapped electrons, 0.2 ± 0.1 from a hydride's metal and 0.1 ± 0.2 from an O beside a vacancy. Beside a charged defect that was alone, with no free carriers, the shifts would be roughly 0.2 eV higher for each positive charge and lower for each negative one, which can be 100% of them, and that isn't added. The few drawn atoms leave the zero of the shifts with a hole unsure by about 0.04 eV, or 8% of a shift of 0.5 eV. In five defects' cells, a cutoff of 600 eV or four k-points moved r²SCAN's shifts by at most 0.01 eV, or 2% of their mean size. Between gases, such shifts were within about 5% of those of PySCF with all electrons, though each metal had only two or three gases. No larger cell was tried, and no second code has repeated a film.", "lab_check": "Against hydroxyls' measured O 1s shifts in eight crystalline hydroxides and oxyhydroxides, r²SCAN's were 14% (0.16 eV) off on average, mostly too small, which passes our bar of 25%. LAK's and HSE06's were 12% off. In amorphous InGaZnO₄, ZnGa₂O₄ and ZnAl₂O₄, seven separations of O 1s from a metal's line, less the same in that metal's own oxide, were 92% (0.23 eV) off in r²SCAN, which misses that bar, though the sources themselves scatter by 0.1 to 0.3 eV. The shifts of metal–metal bonds in GaSe and InSe had the right sign and were 33% too small, but are too few for a test. No shift at a vacancy or a hydride was checked.", "series": "XPS shifts: added H atoms in amorphous InGaZnO₄", "cell": {"name": "cell 1, site 98", "atoms_with_no_defect": "In24 Ga24 Zn24 O96", "side_Å": 12.93, "film's_density_g/cm³": 5.84}, "charge": "−1", "hydrogen_is": "H on metal", "atoms_within_4_Å_of_the_defect_or_described_below,_by_their_numbers_in_this_cell,_xyz_in_Å": "H 168: 0.00 0.00 0.00; Ga 42: -1.28 -0.83 -0.22; Zn 63: 0.79 0.04 -2.15; O 112: 1.80 -0.51 1.59; Ga 35: 0.55 2.44 -0.07; O 126: 1.50 -1.57 -1.31; O 78: 1.63 1.55 -1.21; O 159: -0.65 2.14 1.25; O 166: -1.11 -0.27 -2.36; O 98: -1.32 -1.46 1.77; O 163: -2.86 0.19 -0.29; Ga 39: 2.56 -1.40 0.14; Zn 59: 0.35 -1.13 2.72; O 113: -1.98 -2.52 -0.66; Ga 41: -1.37 1.55 2.79; O 72: -0.90 3.21 -1.03; In 3: -2.48 1.35 -2.07; O 151: -0.30 0.48 3.85", "about_this_form": ["This form is a minimum in r²SCAN, but not in HSE06. Relaxing it in HSE06 in our DFT code led to another structure, with a move of 0.8 Å and a formation energy about 0.4 eV lower. All values here, HSE06's included, are at r²SCAN's structure.", "This form came from a search for H on metal, which usually isn't the lowest at this charge: in r²SCAN a hydroxyl beside a metal–metal bond is often lower."], "atoms": [{"line": "O 1s of atom 113", "is": "the most changed O within 4 Å", "neighbours_(and_how_many_O_each_metal_has)": "Ga at 1.84 Å (4 O), Ga at 1.88 Å (4 O), In at 2.29 Å (6 O), Zn at 2.39 Å (5 O)", "from_the_defect_Å": 3.27, "in_the_perfect_film": "Ga at 1.84 Å (4 O), Ga at 2.09 Å (5 O), Zn at 2.25 Å (5 O), In at 2.25 Å (6 O)", "moved_from_there_Å": 0.11, "initial-state_shift_in_r²SCAN_eV": 0.14, "of_which_the_change_from_the_perfect_film_eV": 0.32, "shift_with_the_hole_eV": {"r²SCAN": 0.24, "LAK": 0.25, "HSE06": 0.23}}, {"line": "Ga 2p of atom 42", "is": "the nearest metal to an H on metal", "neighbours": "O at 1.88, 1.89, 2.08 and 2.22 Å; H at 1.54 Å; nearest metal Zn at 2.90 Å", "from_the_defect_Å": 1.54, "in_the_perfect_film": "O at 1.86, 1.88, 1.89, 2.09 and 2.11 Å; nearest metal Zn at 2.96 Å", "moved_from_there_Å": 0.29, "initial-state_shift_in_r²SCAN_eV": -0.04, "of_which_the_change_from_the_perfect_film_eV": -0.04, "shift_with_the_hole_eV": {"r²SCAN": -0.19, "LAK": -0.2, "HSE06": -0.23}}], "other_atoms_within_4_Å": {"columns": "the atom (and its neighbours), its distance from the defect in Å, its initial-state shift in r²SCAN, and the change in that from the perfect film, in eV", "rows": ["Zn 63 (4 O) 2.29 -0.37 0.12", "O 112 (InGaZn) 2.46 0.05 0.14", "Ga 35 (4 O) 2.50 0.05 0.08", "O 126 (GaZn2) 2.53 -0.34 -0.14", "O 78 (InGaZn) 2.55 0.23 0.17", "O 159 (InGa2, was Ga3) 2.56 -0.26 -0.31", "O 166 (InGaZn2, was InGaZn) 2.62 -0.41 0.11", "O 98 (InGa2Zn, was InGaZn) 2.64 -0.10 -0.10", "O 163 (In2GaZn) 2.88 -0.03 0.29", "Ga 39 (4 O) 2.92 -0.05 0.09", "Zn 59 (4 O) 2.97 -0.14 0.11", "Ga 41 (4 O) 3.48 -0.20 -0.14", "O 72 (In2Ga) 3.48 0.15 -0.05", "In 3 (5 O) 3.50 -0.28 0.25", "O 151 (In2GaZn) 3.89 0.48 0.13"]}, "initial-state_shifts_in_r²SCAN_of_the_cell's_96_O": {"mean_change_from_the_perfect_film_of_the_10_within_4_Å_eV": 0.06, "greatest_eV": {"here": 0.83, "at_the_same_sites_in_the_perfect_film": 0.9}, "number_over_+0.8_eV": {"here": 1, "at_the_same_sites_in_the_perfect_film": 1}}, "rough_addition_to_the_shifts_beside_the_defect_if_it_were_alone,_with_no_background_or_free_carriers,_as_a_point_charge_in_the_film's_calculated_static_permittivity_eV": -0.2, "mean_seconds_for_one_hole_on_16_vCPUs,_with_the_last_two_starting_from_r²SCAN's_orbitals": {"the start in PBEsol": 276, "r²SCAN": 424, "LAK": 420, "HSE06": 2606}, "run_times": ["r²SCAN ground state, with core levels and field gradients, in VASP, 2 runs (168 to 169 atoms): 499 to 577 s each on 16 vCPUs (AMD EPYC, Intel Xeon).", "single points with a core hole in r²SCAN, then LAK, then HSE06, in VASP, 2 runs (169 atoms): 3,476 to 3,977 s each on 16 vCPUs (Intel Xeon).", "LAK ground state, with core levels and field gradients, in VASP (169 atoms): 686 s on 16 vCPUs (Intel Xeon).", "HSE06 ground state, with core levels and field gradients, in VASP (169 atoms): 3,299 s on 16 vCPUs (AMD EPYC)."]}